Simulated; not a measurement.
{"formula": "MgFe2SnO6", "space_group": "R3", "property": "magnetic ground state among collinear orders", "method": {"name": "r²SCAN+U (U = 2.5 eV on Fe)", "program": "our DFT code", "known_error": "On oxides and halides with a U in our tests, it told rightly whether a magnet has a net moment or is an antiferromagnet in 158 of 184, missed measured ordered moments by 0.3 μB on average, and gave an order to 10 of 11 that really have none. Its competing phases and elements may have used one too. Put on one zero, their energies agreed within 0.13 meV per atom in nine of ten, but about one magnetic run in fifty ended in another state."}, "notes": ["The moments are spins alone, and a site's is that within a sphere whose radius is about 0.4 of its atom's shortest bond.", "A label such as Fe1 counts that element's sites, in the structure's order.", "The values with spin–orbit coupling rest on a further run, with no atom moved and the spins started along c. All the others leave it out.", "In our tests on oxides, the gap in r²SCAN with a U missed measured ones by 0.5 eV on average, and was about as often too wide as too narrow."], "caution": "Some of these results are doubtful; see the notes after them.", "values": {"magnetic_order": "ferrimagnetic", "kind_of_order_is_decided_in_this_method": true, "net_moment_μB_per_formula_unit": 0.0, "site_moments_μB": {"Fe1": 3.91, "Fe2": -3.94, "O1": -0.05, "O2": 0.05}, "with_spin_orbit": {"sizes_of_spin_moments_μB": {"Fe": 3.92}}, "without_it_on_the_same_k_points": {"sizes_of_spin_moments_μB": {"Fe": 3.92}}, "list_of_orders": [{"order": "the ground state's order (spins opposed in all of the Fe1–Fe2 pairs at 3.77 Å and all at 3.80 Å)", "energy_meV_per_magnetic_atom": -143}, {"order": "spins opposed in 2/3 of the Fe1–Fe2 pairs at 3.77 Å and 2/3 at 3.80 Å", "energy_meV_per_magnetic_atom": -96}, {"order": "spins opposed in all of the Fe1–Fe2 pairs at 3.77 Å and none at 3.80 Å", "energy_meV_per_magnetic_atom": -81}, {"order": "spins opposed in 2/3 of the Fe1–Fe2 pairs at 3.77 Å and 1/3 at 3.80 Å", "energy_meV_per_magnetic_atom": -76}, {"order": "parallel spins", "energy_meV_per_magnetic_atom": 0}]}, "structure": {"cell": {"a": 5.162, "c": 13.922}, "sites": [["Mg", "3a", 0, 0, 0], ["Fe", "3a", 0, 0, 0.2113], ["Fe", "3a", 0, 0, 0.7095], ["Sn", "3a", 0, 0, 0.5016], ["O", "9b", 0.034, 0.3579, 0.7722], ["O", "9b", 0.0405, 0.6811, 0.2716]], "relaxed_in": "r²SCAN+U (U = 2.5 eV on Fe)", "starting_structure": "a calculated one from the Alexandria database"}, "ground_state": {"method": "r²SCAN+U", "program": "our DFT code", "energy_above_hull_meV_per_atom": 36}, "repeats": [{"of": "relaxation and ground state", "report": ["VASP relaxed MgFe₂SnO₆ again in r²SCAN+U, from our DFT code's structure but with its own starting spins, with VASP's own PAW files. Our DFT code's values are in brackets.", "It has space group R3, with a = 5.157 Å (5.162 Å), c = 13.912 Å (13.922 Å), and no atom shifted by more than 0.008 Å within the cell.", "Formation energy: −2.044 eV per atom (−2.032).", "Volume: 10.68 Å³ per atom (10.71).", "Gap: 2.82 eV (2.73).", "Net moment: 0.00 μB per formula unit (0.00).", "Largest site moment: 3.98 μB (3.94).", "VASP's U acts within its atomic spheres, on other orbitals than our DFT code's, so the codes differ more than they would without a U. VASP's fitted energies for Fe and O were matched to our DFT code's results, so the formation energies agree partly by construction.", "Magnetism: ferrimagnetic, with no net moment. Its opposed Fe moments are equal, as in an antiferromagnet, and it counts as ferrimagnetic only because no symmetry relates their sites. Spins are opposed in all of the Fe1–Fe2 pairs at 3.76 Å and in all at 3.79 Å. The moments within atomic spheres, whose radii are about 0.4 of each atom's shortest bond and so grow with it, are Fe1 3.95, Fe2 −3.98, O1 −0.05, O2 0.05 μB.", "This is the lowest state found from nine collinear starts. On the structure relaxed from parallel spins, rougher runs with fewer k-points give the states these energies in meV per Fe, by the share of Fe1–Fe2 pairs that are opposed: this order (all at 3.77 Å and all at 3.80 Å), −142; 2/3 at 3.77 Å and 2/3 at 3.80 Å, −94; all at 3.77 Å and none at 3.80 Å, −80; 2/3 at 3.77 Å and 1/3 at 3.80 Å, −75; parallel, 0. With each relaxed and with the full k-points, this state lies 147 meV per Fe below parallel spins. The list leaves out further states, from −69 up."], "run_times": {"this_calculation": ["VASP, r²SCAN+U single point, 7 runs (light settings): from 75 s (10 atoms, 50 k-points) to 6.5 min (20 atoms, 25 k-points, spin-polarised) on 4 vCPUs, summing to 22 min.", "VASP, r²SCAN+U single point, 6 runs (spin-polarised): from 2.8 min to 5.2 min (both of those: 20 atoms, 32 k-points, light settings) on 16 vCPUs, summing to 25 min.", "The learned potential PET-OMat, finite-difference Hessian to precondition DFT's relaxation, 2 runs (10 atoms): 14 s each on 4 vCPUs (Intel Xeon).", "VASP, r²SCAN+U relaxation, 2 runs (10 atoms, 4×4×4 k-mesh, spin-polarised): 2.8 min (2 steps) and 4.8 min (3 steps) on 16 vCPUs.", "VASP, r²SCAN+U single point with band energies (10 atoms, 6×6×6 k-mesh, bands at 120 k-points, spin-polarised): 11 min on 16 vCPUs (Intel Xeon).", "Together these used 13 vCPU-hours."]}}], "notes_on_the_results": {"notes": ["By their coarse meshes of k-points, the list's energies can be several meV off.", "Its opposed Fe moments are equal, as in an antiferromagnet, and it counts as ferrimagnetic only because no symmetry relates their sites. Spins are opposed in all of the Fe1–Fe2 pairs at 3.76 Å and in all at 3.79 Å.", "This is the lowest state found from nine collinear starts. The list's distances and energies, per Fe, are from rougher runs with fewer k-points, on the structure relaxed from parallel spins. With the two compared states relaxed and with the full k-points, this state lies 150 meV per Fe below parallel spins. The list leaves out further states, from −71 up."]}}